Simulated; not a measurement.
{"material": "amorphous Si₈₇Zr₁₃ oxynitride with 44% N", "family": "silicate glasses and oxynitrides", "design": {"base": "Si", "second": "Zr", "second_percent": 13, "third": null, "third_percent": 0, "fourth": null, "fourth_percent": 0, "nitrogen": 44}, "nominal_atomic_percent": {"N": 27.33, "O": 34.78, "Si": 32.96, "Zr": 4.93}, "method": "One cell of this glass, which learned potentials quenched from the melt and DFT then relaxed. One cell's values scatter about the glass's. Springs kept the hot anions from pairing. So fast a quench leaves more disorder than a real glass has, and the composition may really crystallise or unmix. VASP then calculated the cells in r²SCAN+rVV10 at one k-point, without spin. A cell counts as relaxed if no force is over 0.15 eV/Å. A learned potential proposes how the ions follow a strain or a field, and directions in which it slides are pinned. That can leave one cell's modulus a fifth too high. The moduli are Voigt's averages, an upper bound. Neighbours are counted within 1.32 times the cation's usual distance to its three nearest anions, and their means are over the cations. The mean bond length averages each kind of bond's median. The formation energy is from the elements' crystals and molecules, whose runs had their own cutoff and k-meshes, with no correction. The electrons' responses are plain r²SCAN's. The spectrum is of independent electrons on a finer mesh, with the empty bands raised by HSE06's shift. Tauc's line is fitted where α is 30,000 to 200,000 per cm, and no gap is given where it ends well below the cells' lowest transitions. The index is at 633 nm, from ε∞ in a finite field, with that spectrum's dispersion.", "check_against_measurements": {"summary": "Against measurements on dense films and bulk glasses of oxides and oxynitrides, this method's mean error, and its root-mean-square error in a change, were: density 1% low and 5% (45 cases); Young's modulus 18% low and 21% (29 cases); index 1% high and 3% (34 cases); dielectric constant κ 3% low and 37% (76 cases); Tauc gap 13% low and 23% (31 cases, and 1 with no value). Over amorphous materials of all sorts, they were 1% high and 2% for 50 bond lengths, and 1% high and 13% for 53 coordination numbers. No formation energy or thermal conductivity was compared.", "properties": {"density": {"bar": "met", "least_change_taken_as_resolved": "12%"}, "Young's modulus": {"bar": "missed, with an error in a change of 21% (23% among films), against a bar of 11% and 64% for predicting no change", "least_change_taken_as_resolved": "26%"}, "refractive index": {"bar": "missed, with an error in a change of 4.1% among films, against a bar of 3.5% and 19% for predicting no change", "least_change_taken_as_resolved": "7%"}, "dielectric constant κ": {"bar": "missed, with an error in a change of 37% (45% among films), against a bar of 15% and 90% for predicting no change", "least_change_taken_as_resolved": "45%"}, "Tauc gap": {"bar": "missed, with an error in a change of 23%, against a bar of 9% and 39% for predicting no change", "least_change_taken_as_resolved": "26%"}, "mean bond length": {"bar": "missed, with an error in a change of 2.7% among films, against a bar of 2% and 22% for predicting no change", "least_change_taken_as_resolved": "4%"}, "mean coordination number": {"bar": "missed, with an error in a change of 13% (15% among films), against a bar of 10% and 69% for predicting no change", "least_change_taken_as_resolved": "17%"}}}, "atoms_in_the_cell": {"N": 28, "O": 36, "Si": 34, "Zr": 5}, "density_g_per_cm3": 2.976, "youngs_modulus_gpa": 126.38, "mean_coordination": 4.205, "mean_bond_length_angstrom": 1.768, "formation_energy_ev_per_atom": -2.077, "static_dielectric_constant": 7.31, "refractive_index": 1.816, "tauc_gap_ev": 3.683, "bulk_modulus_gpa": 88.536, "shear_modulus_gpa": 50.068, "electronic_dielectric_constant": 3.206, "hse06_gap_between_levels_at_gamma_ev": 3.884, "failures": [], "structure_from_the_learned_potential": {"cubic_cell_side_angstrom": 11.008, "positions_angstrom": {"N": [[5.632, 5.72, 9.017], [3.442, 1.308, 2.723], [6.44, 0.669, 6.887], [6.658, 7.405, 3.621], [0.839, 2.095, 2.019], [4.909, 3.78, 2.835], [3.869, 5.753, 4.735], [4.819, 1.718, 4.716], [5.947, 10.172, 3.969], [3.14, 9.389, 10.88], [2.266, 4.642, 2.702], [6.338, 1.443, 2.329], [8.163, 10.795, 2.366], [3.251, 4.218, 8.99], [7.704, 7.839, 8.516], [7.64, 1.369, 4.786], [7.667, 4.605, 7.071], [2.539, 1.173, 10.965], [0.823, 2.991, 8.385], [10.424, 0.117, 4.052], [5.7, 9.876, 0.961], [6.099, 6.581, 6.521], [0.678, 5.893, 8.456], [4.703, 10.798, 9.291], [2.312, 4.121, 6.642], [3.819, 1.725, 7.625], [9.217, 2.238, 7.128], [10.109, 4.737, 6.424]], "O": [[10.928, 4.812, 2.084], [8.757, 8.562, 10.92], [2.061, 1.923, 5.093], [8.737, 9.027, 4.168], [3.239, 10.517, 4.794], [1.591, 10.525, 1.978], [7.042, 8.953, 6.004], [0.046, 3.03, 4.158], [9.427, 4.352, 9.163], [8.771, 6.947, 6.212], [7.538, 6.36, 10.769], [10.478, 9.108, 2.215], [3.806, 8.756, 2.848], [8.32, 5.288, 4.219], [10.228, 6.388, 10.801], [1.22, 6.306, 5.412], [5.058, 4.061, 6.915], [3.276, 6.181, 10.84], [8.856, 6.857, 2.03], [5.602, 8.17, 10.138], [0.391, 9.331, 10.866], [9.908, 9.65, 8.829], [5.135, 4.325, 0.126], [10.606, 0.794, 10.19], [7.053, 5.119, 1.992], [7.286, 10.24, 9.622], [9.011, 10.685, 6.4], [9.221, 2.188, 2.657], [0.712, 4.388, 10.655], [4.538, 6.034, 2.082], [1.593, 7.744, 1.582], [0.444, 0.507, 6.538], [4.47, 8.448, 5.415], [3.401, 6.619, 6.918], [1.629, 10.662, 8.996], [10.914, 8.885, 6.073]], "Si": [[5.813, 9.872, 10.29], [10.512, 10.45, 5.79], [5.089, 0.779, 7.949], [2.199, 0.993, 1.632], [6.099, 0.745, 5.16], [10.65, 1.638, 3.257], [4.607, 6.917, 5.803], [7.675, 6.247, 3.023], [2.607, 5.613, 5.873], [0.147, 10.365, 9.661], [6.442, 10.688, 2.183], [0.865, 9.209, 1.388], [6.106, 5.142, 7.456], [6.612, 6.985, 9.594], [8.623, 5.295, 5.785], [7.379, 7.658, 6.852], [4.929, 2.125, 3.015], [0.845, 3.716, 2.823], [4.258, 5.152, 9.989], [3.728, 3.351, 7.505], [7.906, 1.367, 3.087], [8.478, 9.145, 9.426], [9.466, 9.981, 3.102], [8.849, 7.038, 0.448], [10.67, 5.259, 9.69], [7.125, 8.791, 4.362], [9.125, 3.836, 7.604], [1.687, 4.475, 8.268], [8.205, 1.085, 6.447], [5.551, 4.766, 1.615], [3.818, 5.041, 3.229], [3.228, 1.094, 4.461], [4.281, 9.442, 4.173], [2.999, 10.781, 9.988]], "Zr": [[0.893, 2.26, 10.278], [10.906, 6.912, 6.671], [1.409, 5.812, 1.133], [0.524, 2.47, 6.378], [4.063, 8.18, 0.951]]}}, "structure_relaxed_by_dft": {"cubic_cell_side_angstrom": 10.99, "positions_angstrom": {"N": [[5.614, 5.711, 8.999], [3.443, 1.31, 2.709], [6.425, 0.661, 6.87], [6.636, 7.387, 3.616], [0.843, 2.101, 2.015], [4.91, 3.78, 2.832], [3.86, 5.748, 4.726], [4.813, 1.717, 4.705], [5.937, 10.159, 3.969], [3.122, 9.372, 10.874], [2.261, 4.644, 2.698], [6.333, 1.442, 2.326], [8.158, 10.784, 2.357], [3.247, 4.193, 8.984], [7.695, 7.813, 8.504], [7.632, 1.373, 4.777], [7.66, 4.598, 7.071], [2.52, 1.177, 10.933], [0.812, 2.984, 8.385], [10.407, 0.119, 4.039], [5.693, 9.852, 0.968], [6.088, 6.565, 6.508], [0.674, 5.892, 8.453], [4.691, 10.785, 9.288], [2.302, 4.112, 6.641], [3.805, 1.711, 7.612], [9.195, 2.215, 7.15], [10.103, 4.7, 6.434]], "O": [[10.908, 4.818, 2.073], [8.735, 8.563, 10.908], [2.044, 1.932, 5.061], [8.72, 9.006, 4.152], [3.236, 10.51, 4.797], [1.582, 10.52, 1.973], [7.04, 8.938, 5.996], [0.034, 3.041, 4.151], [9.404, 4.348, 9.167], [8.773, 6.93, 6.203], [7.516, 6.359, 10.765], [10.47, 9.084, 2.208], [3.791, 8.747, 2.846], [8.319, 5.272, 4.217], [10.205, 6.388, 10.797], [1.205, 6.284, 5.381], [5.054, 4.035, 6.909], [3.274, 6.166, 10.818], [8.845, 6.862, 2.043], [5.591, 8.161, 10.127], [0.387, 9.308, 10.839], [9.893, 9.617, 8.795], [5.138, 4.307, 0.123], [10.559, 0.781, 10.167], [7.057, 5.107, 1.99], [7.271, 10.227, 9.598], [9.001, 10.661, 6.378], [9.213, 2.193, 2.636], [0.715, 4.391, 10.631], [4.54, 6.031, 2.066], [1.606, 7.732, 1.579], [0.445, 0.518, 6.532], [4.46, 8.441, 5.417], [3.378, 6.609, 6.911], [1.625, 10.638, 8.969], [10.917, 8.877, 6.056]], "Si": [[5.801, 9.863, 10.278], [10.507, 10.441, 5.775], [5.069, 0.76, 7.927], [2.199, 1.001, 1.621], [6.091, 0.744, 5.144], [10.638, 1.638, 3.247], [4.594, 6.907, 5.799], [7.669, 6.234, 3.029], [2.593, 5.598, 5.858], [0.142, 10.342, 9.632], [6.442, 10.676, 2.176], [0.876, 9.195, 1.376], [6.098, 5.126, 7.44], [6.594, 6.971, 9.577], [8.627, 5.272, 5.784], [7.373, 7.636, 6.837], [4.925, 2.126, 3.007], [0.843, 3.72, 2.818], [4.253, 5.131, 9.972], [3.715, 3.339, 7.491], [7.901, 1.374, 3.077], [8.461, 9.128, 9.403], [9.456, 9.96, 3.087], [8.828, 7.041, 0.46], [10.643, 5.263, 9.682], [7.11, 8.773, 4.355], [9.102, 3.815, 7.611], [1.679, 4.466, 8.275], [8.191, 1.079, 6.437], [5.557, 4.755, 1.61], [3.815, 5.038, 3.219], [3.223, 1.103, 4.451], [4.273, 9.431, 4.172], [2.987, 10.76, 9.975]], "Zr": [[0.858, 2.255, 10.273], [10.911, 6.91, 6.668], [1.411, 5.812, 1.12], [0.511, 2.484, 6.368], [4.07, 8.165, 0.953]]}}, "run_times": ["melt and quench on the learned potential PET-MAD-S 1.6 (with VASP's single points, to correct its pressure), 6 runs (100 to 103 atoms): 3,022 to 6,274 s each on 4 vCPUs (AMD EPYC, Intel Xeon).", "r²SCAN+rVV10 relaxation in VASP, 6 runs (100 to 103 atoms): 251 to 525 s each on 16 vCPUs (AMD EPYC).", "r²SCAN response to a field in VASP, 4 runs (100 to 103 atoms): 1,078 to 1,780 s each on 16 vCPUs (AMD EPYC).", "r²SCAN response to a field in VASP (again, by damped steps, as the Born charges had missed their sum rule) (103 atoms): 2,366 s on 16 vCPUs (AMD EPYC).", "r²SCAN+rVV10 force constants in VASP, 4 runs (100 to 103 atoms): 485 to 649 s each on 16 vCPUs (AMD EPYC, Intel Xeon).", "r²SCAN+rVV10 elastic constants in VASP, 6 runs (100 to 103 atoms): 699 to 1,302 s each on 16 vCPUs (AMD EPYC).", "HSE06 levels in VASP, 4 runs (100 to 103 atoms): 111 to 160 s each on 16 vCPUs (AMD EPYC, Intel Xeon).", "r²SCAN optical spectrum in VASP, 4 runs (100 to 103 atoms): 401 to 679 s each on 16 vCPUs (AMD EPYC)."]}